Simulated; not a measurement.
{"material": "amorphous Zn₆₀Ge₂₀W₂₀ oxide", "nominal_atomic_percent": {"Ge": 7.69, "O": 61.54, "W": 7.69, "Zn": 23.08}, "how_its_cells_were_made": "The learned potential PET-MAD-S 1.6 cooled 6 melts of about 104 atoms (starting temperature 2300 to 2600 K) at 51 to 57 K/ps, with its pressure corrected to DFT's, to 45% of their starting temperature, and then to 300 K in a few ps. VASP, in r²SCAN+rVV10 without spin, then relaxed each glass's atoms and volume at 0 K. Springs kept the hot anions from pairing. So fast a quench leaves more disorder than a real glass has, and the composition may really crystallise or unmix.", "cells": 6, "density": {"method": "The volume that VASP's r²SCAN+rVV10 gave after the learned potential's quench.", "known_error": "It was 4% from the measured density (root mean square) in 45 oxide glasses and dense films.", "g_per_cm3": 5.72}, "thermal_conductivity": {"method": "Calculated by the harmonic theory of Allen and Feldman, in r²SCAN+rVV10 without spin, by our plane-wave PAW DFT code. That relaxed each cell's atoms again at its volume, to 0.003 eV/Å, and found its force constants by perturbation theory, at 500 eV and Γ. They were interpolated to 4×4×4 wavevectors, with the long-ranged forces of the Born charges. A mode's diffusivity sums its couplings to the others by the heat flux, and we gave that sum's delta function a Gaussian's standard deviation of 0.9 to 0.97 meV, which is four spacings of the lower half of the modes. The modes have Bose–Einstein statistics, and the structure is frozen at every temperature. Anharmonicity, the long free paths of sound waves, any electrons' heat and a film's interfaces are left out.", "known_error": "It usually reads low, and it failed its check on films. For about 55 bulk oxide glasses at room temperature, it gave a median 0.8 of the measured value, and 0.65 to 1.1 for eight in ten. About a quarter of those were measured as diffusivities, which we multiplied by our own heat capacities. For 19 oxide and nitride films the median was 0.8 too, but that range was 0.5 to 1.6, and it predicted the changes between one laboratory's films no better than assuming none. In–Zn and In–Ga–Zn oxides read 0.45 to 0.75, and no oxide of Hf or Zr could be checked. Other temperatures are nearly unchecked, and the cold values can be much lower still, as Si₃N₄'s was at 100 K.", "numerical_tests": "In tests on three to fourteen oxide cells each, other k-points, a higher cutoff or HSE06 moved the value at 300 K by under 2%. Twice the atoms moved Al₂O₃'s by 2%, and SiO₂'s by −1 ± 8%. VASP's force constants, with our own sum, agreed within 3% in two cells.", "cautions": ["Some of these results are doubtful; see the notes after them."], "at_300_k_w_per_m_k": 0.633, "its_standard_error_over_the_cells": 0.02, "by_cell_at_300_k_w_per_m_k": {"1": 0.554, "2": 0.69, "3": 0.583, "4": 0.663, "5": 0.695, "6": 0.614}, "thermal_diffusivity_at_300_k_mm2_per_s": 0.262, "by_temperature_w_per_m_k": {"100 K": 0.391, "150 K": 0.494, "200 K": 0.558, "250 K": 0.602, "300 K": 0.633, "400 K": 0.673, "500 K": 0.696, "600 K": 0.71}, "notes_on_the_results": {"cautions": ["In cell 3, some interpolated modes away from Γ are imaginary, and are left out."]}}, "minimum_thermal_conductivity": {"method": "Cahill and Pohl's formula, for comparison, with the speeds of sound from Voigt's averages of VASP's r²SCAN+rVV10 elastic constants. For those a learned potential proposed how the ions follow a strain.", "known_error": "For about 75 oxides and nitrides, the value at 300 K was a median 1.0 times the measured one, and 0.7 to 1.6 for eight in ten. Such cells' Young's moduli average about a fifth under the measured ones, so the speeds are probably a tenth low.", "longitudinal_and_transverse_speeds_km_per_s": [4.02, 2.12], "at_300_k_w_per_m_k": 0.77, "at_high_temperature_w_per_m_k": 0.83}, "thermodynamics": {"method": "Our harmonic sums over the same r²SCAN+rVV10 modes of our DFT code, at constant volume.", "known_error": "They weren't checked against measurements. They leave out anharmonicity, expansion, the glass transition and the configurational entropy.", "heat_capacity_j_per_g_k": {"100 K": 0.202, "150 K": 0.283, "200 K": 0.343, "250 K": 0.388, "300 K": 0.422, "400 K": 0.467, "500 K": 0.495, "600 K": 0.512}, "vibrational_entropy_at_300_k_j_per_k_and_mole_of_atoms": 22.2, "zero_point_energy_mev_per_atom": 67.9}, "vibrations": {"method": "Our sums over the same harmonic r²SCAN+rVV10 modes and Allen–Feldman diffusivities of our DFT code, with the cells pooled. A participation ratio is 1 where all atoms share a mode's energy equally.", "known_error": "They weren't checked against measurements. In four cells of various glasses, VASP's wavenumbers agreed within about 5 cm⁻¹ (root mean square). So small a cell describes the lowest band poorly, and overstates a localised mode's participation ratio.", "columns": ["per cent of the modes", "their mean diffusivity in mm²/s", "per cent of the conductivity at 300 K", "their mean participation ratio at Γ", "per cent of the infrared intensity at Γ, by the Born charges of every cell"], "by_wavenumber_per_cm": {"0 to 100": [13.2, 0.449, 29.6, 0.28, 1.3], "100 to 200": [21.1, 0.317, 32.4, 0.37, 5.6], "200 to 300": [16.0, 0.246, 17.8, 0.39, 9.5], "300 to 400": [12.7, 0.167, 8.6, 0.3, 10.4], "400 to 500": [9.8, 0.139, 4.8, 0.18, 12.7], "500 to 600": [6.8, 0.11, 2.2, 0.1, 11.2], "600 to 700": [4.3, 0.09, 0.9, 0.07, 10.5], "700 to 800": [6.4, 0.147, 1.8, 0.11, 19.5], "800 to 900": [6.2, 0.164, 1.5, 0.12, 15.4], "900 to 1000": [3.2, 0.076, 0.3, 0.06, 3.6], "1000 to 1100": [0.2, 0.009, 0.0, 0.02, 0.2]}}, "dielectric_response": {"method": "Perturbation theory in r²SCAN+rVV10 by our DFT code, on a shifted 2×2×2 mesh, with the ions' part from the harmonic modes at Γ. One soft mode can dominate that part in a cell, so these are medians over every cell.", "known_error": "These weren't themselves checked against measurements. In 356 oxide cells both constants were a median 2% above those of a method in VASP, whose static constant erred by about 25% against measured oxides. That one was 1.6 to 1.8 times too high for five of nine films with much La or Zr, and only 0.4 to 0.6 of the four highest measured constants, those of Nb₂O₅, SrTa₂O₆, LaLuO₃ and a bismuth borate.", "electronic_dielectric_constant": 3.79, "static_dielectric_constant": 13.2, "mean_born_charges_e": {"Ge": 3.44, "O": -1.93, "W": 5.13, "Zn": 2.27}}, "run_times": ["r²SCAN+rVV10 relaxation, perturbation theory with a field and Allen–Feldman sums in our DFT code, 6 runs (104 atoms): 610 to 840 s each on 16 vCPUs (AMD EPYC)."]}